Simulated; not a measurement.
{"formula": "RaBiBS4", "space_group": "C2/m", "property": "spin–orbit splittings at the band edges", "method": {"name": "r²SCAN with spin–orbit coupling", "program": "dft", "known_error": "In our tests on 11 semiconductors with no atom heavier than tellurium, r²SCAN's split-off energies were typically 5% under the measured ones (in Carrier and Wei, arXiv:cond-mat/0403409), while its gaps are usually too narrow, and its spin splittings have had only one test against measurement (Sakano et al., arXiv:1205.3005)."}, "notes": ["The bands, and so the gap, were made self-consistent with spin–orbit coupling, with no atom moved.", "The crystal has an inversion, which with time reversal keeps every level twofold, so no band's spins are split.", "Coordinates of k are in the reciprocal axes of the conventional cell.", "The remaining notes are on the crystal's structure and ground state.", "Nearly all the compounds of Ra from which the hull is built are copies of like elements' compounds, so a missing competing phase is likelier than usual.", "Without spin–orbit coupling, the gap in r²SCAN+rVV10 of a compound of Pb, Bi or Po can be far wider than the real one, as it is in PbTe and Bi₂Te₃.", "With spin–orbit coupling a gap in r²SCAN+rVV10 is usually too narrow, so it needn't be nearer the real one than the gap without."], "structure": {"cell": {"a": 15.246, "b": 6.275, "c": 7.679, "beta": 101}, "sites": [["Ra", "4i", 0.1821, 0, 0.194], ["Bi", "4i", 0.4561, 0, 0.2431], ["B", "4i", 0.1016, 0, 0.6529], ["S", "4i", 0.0334, 0, 0.8185], ["S", "4i", 0.346, 0, 0.9548], ["S", "8j", 0.1362, 0.2489, 0.5685]], "relaxed_in": "r²SCAN+rVV10", "starting_structure": "a guess, made by putting other elements into another crystal's structure, with its cell estimated from like compounds, by learned potentials and a fit to DFT's volumes"}, "values": {"r²SCAN_gap_without_the_coupling_eV": 2.32, "r²SCAN_gap_with_the_coupling_eV": 1.99, "valence_top_at": "zone-boundary point k = (1, 0, 0)", "conduction_bottom_at": "near k = (0, 0.49, 0.5)", "valence_spin_splitting_meV": 0, "valence_spin_splitting_coefficient_α_eV_Å": 0, "conduction_spin_splitting_meV": 0, "conduction_spin_splitting_coefficient_α_eV_Å": 0}, "ground_state": {"method": "r²SCAN+rVV10", "program": "dft", "energy_above_hull_meV_per_atom": 0, "magnetic_order": "none"}, "notes_on_the_results": {"notes": ["Without the coupling, neither edge is a threefold level that lies clear of the other bands, so no split-off energy is given."]}, "run_times": {"this_property": ["r²SCAN single point, 2 runs (14 atoms): 20 s (30 k-points) and 35 s (96 k-points) on 4 vCPUs (Intel Xeon).", "r²SCAN single point with band energies, 2 runs (14 atoms, 30 k-points): 11 s (bands at 53 k-points) and 16 s (bands at 79 k-points) on 16 vCPUs (Intel Xeon).", "r²SCAN single point with band energies (14 atoms, 30 k-points, bands at 25 k-points): 36 s on 4 vCPUs (Intel Xeon).", "r²SCAN+SOC single point with band energies (14 atoms, 30 k-points, with a search for the band edges over many further k-points): 7.8 min on 16 vCPUs (Intel Xeon).", "Together these used 2.3 vCPU-hours."]}}